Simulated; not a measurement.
{"compound": "Cu(C5H2F7N2)2", "formula": "C10H4CuF14N4", "g_per_mol": 509.7, "ligands_with_charges_guessed_from_their_bond_lengths": {"C5H2F7N2": "N=C(C(F)=C([NH-])C(F)(F)F)C(F)(F)F, bound by 2 N"}, "crystal": "The start is a measured structure (at 100 K, Victor N. Khrustalev et al., 2012, doi:10.1021/ic300814w; COD 4330572). As it's used here, it's in P2_1/c and is made of molecules, with 2 C10H4CuF14N4 in a primitive cell.", "method": "Plane-wave PAW DFT in VASP 6.6.1, at 520 eV, without spin–orbit coupling. rev-vdW-DF2 relaxed the crystal, with its cell and in its starting symmetry unless a mode at Γ proved clearly unstable, and the free molecule. r²SCAN-D4, r²SCAN+rVV10 and, in all but the dearest crystals, PBE0-D4 are single points on those structures. The compound is taken to stay this crystal and to evaporate whole: melting, other crystal forms, the loss of a ligand and decomposition weren't calculated, so a value doesn't show that it can be sublimed. Each molecule is in a cube that keeps it over 9 Å from its images, with a dipole correction. The crystal's k-mesh is 2×2×2 for its energies, in a primitive cell of 8.1×9.5×9.7 Å. PBE0's exact exchange is cut off at 7 Å in both phases. No larger or smaller molecule was tried in the vapour. Every method shares rev-vdW-DF2's harmonic vibrations. The crystal has no thermal expansion or disorder, which overstates the entropy of sublimation and the pressure. The gas is ideal, with one conformer and any mirror image. Above its melting point the real pressure is the liquid's, which is lower. The vibrations come from finite differences, of 0.015 Å in the gas and 0.015 Å in the crystal, in a cell of 132 atoms at one k-point, with Phonopy and no dipole–dipole correction. Imaginary modes count as real, and none as under 8 cm⁻¹. By our own approximation, each group that can turn has a weak further spring, so that its entropy tends to a free rotor's and doesn't grow without limit.", "known_errors": ["In a check against measurements, rev-vdW-DF2 met our marks for enthalpies and temperatures, but missed our mark for changes between like compounds. They're mostly halides, carbonyls, cyclopentadienyls and β-diketonates, with no amide or alkoxide. Some vibrations, single points and gases' shapes were redone after its first scores.", "On 69 measured crystals the enthalpy's mean error was 13% in rev-vdW-DF2, 13% in r²SCAN-D4, 19% in r²SCAN+rVV10 and 11% in PBE0-D4, with biases of +8%, +3%, +17% and +3%. Part of that is the measurements', as two of one compound differ by 13% on average, in the 39 that have several. In rev-vdW-DF2 the change between 92 like pairs was off by 14 kJ/mol (81% of its mean size), with the right sign in 40 of the 53 changes of 10 kJ/mol or more.", "On 29, the kelvins at which a measured pressure is reached were off by 8%, 12%, 8% and 12%, in that order of methods, and the pressures by a mean 1.0, 1.6, 1.0 and 1.7 powers of ten. For the 16 metal-organics, hypothetical packings included, log10 of the calculated pressure over the measured one averaged +1.2, +1.9, +0.1 and +2.4, and 9 M(acac)3's entropies of sublimation were 12 to 20% too high, which r²SCAN+rVV10's high enthalpies offset.", "Hypothetical packings were off by 24% in 25 enthalpies and 15% in 6 temperatures, in rev-vdW-DF2. The worst temperature, ZrBr4's, was off by -44%.", "A second DFT program, our DFT code, repeated 44 early crystals' static energies on the same structures. It differed by a mean 1.5% in r²SCAN+rVV10, but was always lower in rev-vdW-DF2: by 4 to 7% for compounds with carbon, and by up to 18% for halides.", "In small crystals, 680 eV (six tested) or finer grids (five) moved the static energies by 0.6% at most. Another 3 Å on the least vacuum and the mesh's least repeat (eleven) moved them by up to 0.3%, or 2% in SbI3. A larger cell for the vibrations moved six crystals' entropies by up to 1.6%, and their lowest optical modes by up to 7%, but in 39 whose first cell had forces of over 0.04 eV/Å it moved the entropy by up to 6%, and in 17 of those a low mode by 10 to 58%. ", "For a random 30 early molecules of over 35 atoms, a longer search of the gas's shapes, from another seed, gained at most 0.6 kJ/mol (0.3% of the static energy). "], "spin": {"net_unpaired_electrons": "1", "about": "The lowest that was found in r²SCAN, for the molecule in its starting shape. It's held in both phases, with the crystal's molecules parallel.", "others_in_kJ_per_mol_above_it": {"3": 190}}, "sublimation": [{"change": "Cu(C5H2F7N2)2, crystal → Cu(C5H2F7N2)2, gas", "static_energy_kJ_per_mol": {"rev-vdW-DF2": 123.0, "r²SCAN-D4": 132.4, "r²SCAN+rVV10": 159.9, "PBE0-D4": 112.1, "range": "47.8 kJ/mol, 36% of their mean size"}, "enthalpy_at_298_K_kJ_per_mol": {"rev-vdW-DF2": 118.8, "r²SCAN-D4": 128.1, "r²SCAN+rVV10": 155.7, "PBE0-D4": 107.8, "range": "47.9 kJ/mol, 38% of their mean size"}, "entropy_at_298_K_and_1_bar_J_per_mol_K": 261, "zero_point_change_kJ_per_mol": -2.9}], "vapour_pressure_over_the_crystal": {"°C": [25, 50, 100, 150], "log10_Pa": {"r²SCAN-D4": [-3.8, -2.1, 0.7, 2.8], "r²SCAN+rVV10": [-8.7, -6.5, -3.2], "PBE0-D4": [-0.3, 1.2, 3.5, 5.3]}, "K_at_which_it_is_133_Pa_(1_Torr)": {"rev-vdW-DF2": 377, "r²SCAN-D4": 407, "r²SCAN+rVV10": 496, "PBE0-D4": 342, "range": "154 K, 38% of their mean size"}}, "parts_of_the_first_static_energy_kJ_per_mol": {"parting_the_rigid_molecules_in_rev-vdW-DF2": 135.7, "their_relaxing_in_the_gas_in_rev-vdW-DF2": -12.7, "the_D4_term_of_r²SCAN-D4": 73.0, "the_D4_term_of_PBE0-D4": 121.3}, "in_rev-vdW-DF2": {"mean_bonds_Å": {"measured": {"Cu–N": 1.955}, "relaxed_crystal": {"Cu–N": 1.959}, "gas": {"Cu–N": 1.942}}, "crystal": {"density_g_per_cm3": 2.275, "short_contacts_between_molecules_Å": {"F···H": 2.35, "F···F": 2.78, "F···C": 3.12, "Cu···F": 3.31}, "lowest_optical_modes_at_Γ_cm-1": "35 38 44 51 51 51 53 55 58 58 60 62", "space_group": "P2_1/c", "hall_symbol": "-P 2ybc", "cell_Å_and_degrees": [8.096, 9.703, 12.428, 90.0, 130.352, 90.0], "fractional_sites": "Cu 0.0000 0.0000 0.0000; F 0.3613 0.7535 0.8808; F 0.2556 0.9677 0.7062; F 0.9761 0.8286 0.6023; F 0.9330 0.0511 0.6046; F 0.5060 0.5951 0.1149; F 0.7143 0.7721 0.1656; F 0.6168 0.7316 0.2914; N 0.9965 0.0052 0.8414; N 0.2617 0.8849 0.1059; C 0.2694 0.8361 0.9206; C 0.1100 0.9297 0.8214; C 0.3470 0.8212 0.0584; C 0.0689 0.9442 0.6832; C 0.5463 0.7292 0.1580; H 0.8952 0.0736 0.7612; H 0.3457 0.8681 0.2111"}, "gas": {"Cu(C5H2F7N2)2": {"search": "The learned potential OrbMol-v2 relaxed 16 shaken starts, with any groups turned, and no other isomer tried. DFT relaxed the shape that it has in the crystal's start, and the potential's lowest. They ended within 0.3 kJ/mol.", "ligand_atoms_at_bonding_distance": "Cu has 4 N", "dipole_D": 0.0, "symmetry_within_0.3_Å": {"symmetry_number": 4, "is_chiral": true}, "lowest_modes_cm-1": "16 20 29 40 42 47 47 64 72 93 107 114", "structure_Å": "Cu 0.000 0.000 0.000; F -2.931 1.243 -3.428; F 2.931 -1.243 3.428; F -1.637 3.706 -3.170; F -3.358 3.476 -1.819; F -1.444 4.215 -1.046; F -3.792 -1.404 -3.180; F -2.105 -1.160 -4.571; F -2.053 -2.732 -3.044; F 0.796 -2.838 4.241; F 2.082 -3.817 2.749; F -0.096 -3.831 2.502; F 4.667 0.521 2.149; F 3.346 1.515 3.601; F 3.593 2.348 1.588; N -0.759 1.689 -0.585; N -0.936 -0.970 -1.398; N 0.118 -1.529 1.192; N 1.578 0.810 0.791; C -2.073 0.879 -2.424; C 2.073 -0.879 2.424; C -1.574 1.897 -1.604; C -1.765 -0.482 -2.302; C 1.031 -1.762 2.117; C 2.308 0.346 1.789; C -2.013 3.329 -1.921; C -2.439 -1.442 -3.286; C 0.962 -3.067 2.914; C 3.489 1.180 2.293; H -0.480 2.557 -0.122; H -0.860 -1.989 -1.445; H -0.545 -2.301 1.091; H 1.884 1.733 0.476"}}}, "run_times": ["r²SCAN single point on a molecule, to choose its spin, in VASP, 2 runs (33 atoms): 138 to 893 s each on 16 vCPUs (AMD EPYC).", "rev-vdW-DF2 relaxation of a crystal and its cell in VASP (66 atoms): 988 s on 16 vCPUs (Intel Xeon).", "rev-vdW-DF2 force constants of a crystal by finite differences in VASP, 3 runs (132 atoms): 5,176 to 8,686 s each on 16 vCPUs (AMD EPYC, Intel Xeon).", "phonons and free energies from the force constants, in Phonopy (66 atoms): 3 s on 4 vCPUs (Intel Xeon).", "single points on a crystal, up to r²SCAN+rVV10, in VASP (66 atoms): 480 s on 16 vCPUs (AMD EPYC).", "single points on a crystal, up to PBE0, in VASP (66 atoms): 5,102 s on 32 vCPUs (AMD EPYC).", "rev-vdW-DF2 single point on a molecule in its crystal's shape, in VASP (33 atoms): 390 s on 16 vCPUs (Intel Xeon).", "a search of a molecule's shapes, with the learned potential OrbMol-v2 (33 atoms): 41 s on 8 vCPUs (AMD EPYC).", "rev-vdW-DF2 relaxation of a molecule in VASP, 2 runs (33 atoms): 1,846 to 3,208 s each on 16 vCPUs (AMD EPYC).", "rev-vdW-DF2 force constants of a molecule by finite differences in VASP, 2 runs (33 atoms): 3,208 to 7,306 s each on 16 vCPUs (AMD EPYC).", "single points on a molecule, up to r²SCAN+rVV10, in VASP (33 atoms): 972 s on 16 vCPUs (AMD EPYC).", "single points on a molecule, up to PBE0, in VASP (33 atoms): 1,316 s on 16 vCPUs (AMD EPYC)."]}